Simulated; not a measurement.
{"formula": "NpSi2", "space_group": "I4_1/amd", "property": "altermagnetism and spin splitting", "method": {"name": "r²SCAN", "program": "dft", "known_error": "Its classing of a given order agreed with a second analysis for all 137 antiferromagnets in our tests, so it is as sure as the calculated order and structure."}, "notes": ["These values belong to the calculated collinear order, which may well not be the real one, and another order would have others.", "The values leave out spin–orbit coupling.", "The remaining notes are on the crystal's structure and ground state.", "A partly filled 5f shell has several states in r²SCAN, and a calculation can end in one that is up to 0.1 eV per atom above the lowest, with another gap and another ranking of the magnetic orders. In our tests, r²SCAN's volumes for metals with moments on uranium, plutonium or americium ran from 6% too small to 15% too large.", "The moments on neptunium are the spins alone, without the orbital moment, which opposes the spin and is usually as large or larger. The real moments on neptunium, and their order, may be quite different, and in many such metals they vanish.", "DFT can miss strong correlation in the 5f bands of neptunium, so the real states at the Fermi level may be quite different.", "r²SCAN can give a metal moments that are too large, or that the real one lacks, and can choose the wrong order."], "caution": "The crystal's structure or ground state is in some doubt; see the notes after the results.", "values": {"is_altermagnet": false, "largest_spin_moment_within_a_sphere_μB": 3.6}, "structure": {"origin_choice": 2, "cell": {"a": 4.01, "c": 14.166}, "sites": [["Np", "4a", 0, 0.75, 0.125], ["Si", "8e", 0, 0.25, 0.2919]], "relaxed_in": "r²SCAN", "starting_structure": "a calculated one from the Materials Project"}, "ground_state": {"method": "r²SCAN", "program": "dft", "energy_above_hull_meV_per_atom": 0, "magnetic_order": "antiferromagnetic"}, "notes_on_the_results": {"notes": ["In the calculated order, spins are opposed in all of the Np–Np pairs at 4.01 Å and in half at 4.07 Å. The real crystal's pattern can be another.", "It isn't an altermagnet, since a translation takes one spin's atoms to the other's, which makes the two spins' bands the same at every k-point. None of the orders that were searched is one.", "The remaining notes are on the crystal's structure and ground state.", "In its magnetic order, a distortion strains the crystal by up to 0.4% and shifts atoms by up to 0.06 Å, which is averaged out in the structure that is given."]}}